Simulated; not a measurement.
{"formula": "Ir2ZnGe", "space_group": "P4/mmm", "property": "Bader charges", "method": {"name": "r²SCAN, with Bader's analysis of the density", "program": "our DFT code", "known_error": "In our tests on over 100 crystals, our DFT code's and VASP's mean charges of an element differed by 0.01 e in the median, and by about 0.3 e at most, in perchlorates, where our DFT code's match a calculation with all the electrons."}, "notes": ["A Bader charge is not an oxidation state: in a salt it's usually smaller, and in an alloy it also counts how the atoms share the space.", "Our own script averages the atoms' charges, and gives any maximum of the density on a bond between two like atoms of a non-metal or metalloid to those atoms.", "Electrons between the atoms, as in an electride, count as an atom's unless the density has a maximum there.", "The values leave out spin–orbit coupling."], "structure": {"cell": {"a": 3.021, "c": 6.068}, "sites": [["Ir", "2g", 0, 0, 0.2571], ["Zn", "1c", 0.5, 0.5, 0], ["Ge", "1d", 0.5, 0.5, 0.5]], "relaxed_in": "r²SCAN", "starting_structure": "a calculated one from the Alexandria database"}, "values": {"mean_charges_e": {"Ir": -0.68, "Zn": 0.62, "Ge": 0.74}, "mean_basin_volumes_Å3": {"Ir": 17.4, "Zn": 9.8, "Ge": 10.7}}, "ground_state": {"method": "r²SCAN", "program": "our DFT code", "energy_above_hull_meV_per_atom": 114, "magnetic_order": "none"}, "notes_on_the_results": {"notes": ["The remaining notes are on the crystal's structure and ground state.", "Another structure of this formula, one built by analogy with a form of Rh₂ZnGe, in space group Fm-3m, lies 19 meV per atom below the crystal."]}, "run_times": {"this_property": ["Our DFT code, r²SCAN single point with Bader charges (4 atoms, 3,872 k-points): 28 s on 4 vCPUs (Intel Xeon)."]}}